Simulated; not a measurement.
{"formula": "CrPtZn2", "space_group": "Fm-3m", "property": "optical response and colour of a metal", "method": {"name": "r²SCAN", "program": "dft", "known_error": "In our tests on 21 metals, its reflectance near 633 nm missed the measured one by 4 percentage points in the median, but by 19 to 28 in copper, TiN and AuAl₂, and in an earlier test by 38 in VN."}, "notes": ["The spectrum is that of independent particles, without local fields or spin–orbit coupling. The free electrons' damping isn't calculated, but taken as 0.1 eV. The transitions between bands are smeared by 0.1 eV, and their lifetimes, which would smooth peaks and dips, are left out.", "A reflectance is a flat surface's at normal incidence, and the colour is that of its mirror reflection in daylight. They and ε are means over polarisations. The film is free-standing and has that mean ε, and the sunlight is AM1.5G. The sphere is far smaller than the wavelength, and a value for a range is a mean over photon energy. The dip is the lowest clear local minimum from 390 to 750 nm, and its place is only rough.", "These are the figures of the magnetic order that is given, and can change much with that order. The plasma energy and colour can be far off if the moments are false. Its magnetic order, with its orbitals, has less symmetry than the structure, and so adds to any difference between polarisations. Domains, or warmth, would average that part out.", "The lowest plasmon is taken as the first energy at which ε₁ rises through zero with an ε₂ under 2, or under 5 if that zero is sharp. The strongest peak of energy loss can lie far higher. Over 8 eV ε₁ often grazes zero, so the plasmon can be many eV wide, and another zero could have counted. Its energy hasn't been tested against measurement.", "The remaining notes are on the crystal's structure and ground state.", "r²SCAN can give a metal moments that are too large, or that the real one lacks, and can choose the wrong order."], "caution": "The crystal's structure or ground state is in some doubt; see the notes after the results.", "values": {"unscreened_plasma_energy_of_free_electrons_eV": 4.72, "polarisation_of_plasmon_and_onset": "in the direction in which the crystal conducts best", "lowest_plasmon_eV": 14.15, "interband_onset_eV": null, "reflectance_percent": {"450 nm": 50, "550 nm": 51, "633 nm": 55, "650 nm": 57}, "permittivity_at_633_nm": {"ε1": -2.2, "ε2": 19}, "dip_in_reflectance": {"wavelength_nm": 500, "reflectance_percent": 47}, "interband_ε2": {"0.5 eV": 28, "0.75 eV": 25, "1 eV": 22, "1.25 eV": 21, "1.5 eV": 23, "2 eV": 18, "3 eV": 15, "5 eV": 6.2}, "plasmonic_quality_−ε1/ε2_at_633_nm": 0.12, "colour_CIELAB": {"L*": 77, "a*": 4, "b*": 1, "C*": 4}, "sunlight_absorbed_by_an_opaque_piece_percent": 43, "daylight_through_a_10_nm_film_percent": 26, "width_of_hyperbolic_range_eV": null, "absorption_of_a_small_sphere_in_water_um2_per_um3": {"400 to 700 nm": 15, "700 to 1350 nm": 5.6}, "mean_interband_ε2_from_800_to_2500_nm": 24}, "structure": {"cell": {"a": 6.093}, "sites": [["Cr", "4a", 0, 0, 0], ["Pt", "4b", 0.5, 0.5, 0.5], ["Zn", "8c", 0.25, 0.25, 0.25]], "relaxed_in": "r²SCAN", "starting_structure": "a calculated one from the Open Quantum Materials Database"}, "ground_state": {"method": "r²SCAN", "program": "dft", "energy_above_hull_meV_per_atom": 0, "magnetic_order": "antiferromagnetic"}, "notes_on_the_results": {"notes": ["The free electrons' plasma energy is 4.72 eV (5.5 at 35° from a, 5.5 at 45° from c and 2.5 at 55° from b). The plasmon is given for light polarised in the direction in which the crystal conducts best. That polarisation's ε₁ first rises through zero at 1.38 eV, but with an ε₂ of 18 that is too damped to count as a plasmon. The lowest zero that is sharp, or has little loss, is the plasmon at 14.15 eV.", "Up to 8 eV, the mean ε₂ of the transitions between bands has local peaks of 30 at 0.6 eV and 27 at 1.7 eV. For light polarised in the direction in which the crystal conducts best, the ε₂ of the transitions between bands is already over 1 at 0.3 eV, the lowest energy that is looked at, so no onset is given. A clear window, in which it stays under 1 just above the plasmon, is looked for only where the plasmon lies under 5 eV.", "At 633 nm, depending on the polarisation, the reflectance runs from 54 to 58%, a contrast of 3 points by the unrounded values.", "The absorption of a small sphere of it in water has no strong, clear peak between 0.5 and 5 eV, but rises to 58 μm² per μm³ by 5 eV. The sphere's plasmon needs ε₁ near −3.5 and a small ε₂.", "From 0.33 eV to 1.37 eV, ε₁ is negative for one polarisation and positive for another, and that is the widest of several such stretches. But to count as hyperbolic it has to be larger in size than ε₂ in both, and no such range is 0.05 eV wide. Within that stretch it comes nearest at 0.88 eV, where ε is −24 + 22i at 36° from c and 23 + 28i at 55° from b.", "The order of its spins splits polarisations that the structure makes alike, so its contrast between polarisations and any hyperbolic range may owe something to that order, and aren't given as values.", "The remaining notes are on the crystal's structure and ground state.", "In its magnetic order, a distortion strains the crystal by up to 0.3%, which is averaged out in the structure that is given."]}, "run_times": {"this_property": ["r²SCAN single point with independent-particle optics (8 atoms, 864 k-points, 113 bands, k·p interpolation between the k-points, spin-polarised): 33 s on 16 vCPUs (AMD EPYC)."]}}